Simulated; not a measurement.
{"guest": "Pd", "face": "θ-CuAl₂(001)", "about": "Pd in place of Cu, from the face inwards. That bears on whether it gathers at the face of a growing film of CuAl2, or is buried in it. The face was cut from the crystal with a = 6.04, c = 4.87 Å, with Al outermost.", "method": "Plane-wave PAW DFT in VASP 6.6.1, with its usual datasets at 450 eV. rev-vdW-DF2 made the structures, from the proposals of the learned potential PET-MAD. RPBE, BEEF-vdW and r²SCAN+rVV10 are single points on those, with all lengths scaled to each one's own lattice. The face is an ideal one, in a small cell with no other defect, and energies are electronic unless they say otherwise. The slab is Al48Cu20, 11.9 Å thick with its lowest 24 atoms held, in a cell of 0.73 nm² by 25.7 Å. Its k-mesh is 3×3 for structures and 4×4 shifted for energies, which are extrapolated from a Gaussian smearing of 0.2 eV, and have a dipole correction. The slab's runs have no spin, and each state was tested for a magnet from one start in rev-vdW-DF2. Against rev-vdW-DF2's, lengths are +1.1% in RPBE, +0.4% in BEEF-vdW, -1.1% in r²SCAN+rVV10. The guest is counted from solid Pd, and the atom that it replaces from solid Cu, which needn't be in equilibrium with this compound.", "search": "One Cu atom was replaced in each of 2 of its planes. At each site, PET-MAD relaxed 32 starts up to 1.5 Å off the site, and DFT the lowest one or two that stayed within 2.4 Å of it and left the other atoms on theirs. Any structure in which whole planes of the film had slid was set aside, even if lower, since these values are for the unfaulted film. The guest may be lower between the atoms, on top of the face, or where a neighbour has filled the site, none of which is sought here, and nor is any barrier.", "known_errors": ["Our check against measurements, mostly quoted ones, had only lone atoms in pure metals, with no halogen and only two on a lattice site. It added the interstitials' zero-point energies. For the deepest H's energy against the enthalpy of solution in the bulk, in 14 cases (H), rev-vdW-DF2 was off by a mean 0.11 eV (24% of their mean size), and by 21% in the changes between them, which met our mark. The first figure is 42% in RPBE, 52% in BEEF-vdW and 23% in r²SCAN+rVV10. For the face's state against the deepest, beside the enthalpy of segregation, in 15 cases (C, S, Si and H), rev-vdW-DF2 was off by a mean 0.29 eV (23% of their mean size), and by 56% in the changes between them, which missed our mark. The first figure is 25% in RPBE, 25% in BEEF-vdW and 30% in r²SCAN+rVV10. Those on a lattice site were off by 0.70 eV (50%) and 0.75 eV (79%), against measurements that we had marked beforehand as weak.", "In random samples, the differences between a case's states and tops moved by a mean 0.01 eV (1% of their mean size) and at most 0.10 eV, in 174 cases, with two more k-points each way in rev-vdW-DF2. Lone atoms' formation energies then moved by a mean 0.01 eV (1% of their mean size) and at most 0.14 eV, in 171 cases. The Bader charges' grid wasn't tested.", "Our DFT code, a second code with its own datasets, differed on the energies between states and tops by a mean 0.02 eV (1% of their mean size) and at most 0.14 eV, in 122 cases, and in r²SCAN+rVV10 by a mean 0.02 eV (1% of their mean size) and at most 0.15 eV, in 122 cases. It didn't repeat the formation energies.", "On lattice sites, a larger slab moved those differences in rev-vdW-DF2 by a mean 0.11 eV (13% of their mean size) and at most 0.53 eV, in 18 cases, and the formation energies by a mean 0.09 eV (5% of their mean size) and at most 0.59 eV, in 20 cases.", "Between the atoms, a larger slab moved those differences in rev-vdW-DF2 by a mean 0.08 eV (4% of their mean size) and at most 0.37 eV, in 9 cases, and the formation energies by a mean 0.05 eV (4% of their mean size) and at most 0.20 eV, in 9 cases.", "With three times the starts, on the same potential, 1 of 119 states and 1 of 15 tops were new or over 0.05 eV lower."], "sites": [{"site_under_the_outermost_atoms_Å": 1.0, "the_guest_lies": "in the site", "formation_energy_eV": {"rev-vdW-DF2": -1.39, "RPBE": -1.38, "BEEF-vdW": -1.29, "r²SCAN+rVV10": -1.4, "range": "0.11 eV, 8% of their mean size", "signs": "agree"}, "energy_over_that_at_3.5_Å_eV": {"rev-vdW-DF2": -0.16, "RPBE": -0.16, "BEEF-vdW": -0.17, "r²SCAN+rVV10": -0.23, "range": "0.07 eV, 39% of their mean size", "signs": "agree"}, "in_rev-vdW-DF2": {"move_off_the_site_Å": 0.13, "height_over_the_clean_face's_outermost_atoms_Å": -0.85, "nearest_neighbours_Å": {"Al": [2.53, 2.53, 2.53, 2.53, 2.68, 2.68, 2.68, 2.68], "Cu": [2.61]}, "bader_charge_e": -2.75, "largest_move_of_a_film_atom_Å": 0.14, "it_and_its_neighbours_Å": "Pd 0.00 0.00 -0.85; Al 0.94 -2.18 0.02; Al -0.94 2.18 0.02; Al -2.18 -0.95 0.02; Al 2.18 0.95 0.02; Cu 0.00 0.00 -3.45; Al -2.14 0.77 -2.25; Al 2.14 -0.78 -2.25; Al 0.77 2.14 -2.25; Al -0.77 -2.14 -2.25"}}, {"site_under_the_outermost_atoms_Å": 3.5, "the_guest_lies": "in the site", "formation_energy_eV": {"rev-vdW-DF2": -1.23, "RPBE": -1.21, "BEEF-vdW": -1.12, "r²SCAN+rVV10": -1.18, "range": "0.11 eV, 9% of their mean size", "signs": "agree"}, "in_rev-vdW-DF2": {"move_off_the_site_Å": 0.07, "height_over_the_clean_face's_outermost_atoms_Å": -3.39, "nearest_neighbours_Å": {"Cu": [2.54, 2.62], "Al": [2.57, 2.57, 2.57, 2.57, 2.61, 2.61, 2.61, 2.61]}, "bader_charge_e": -2.74, "largest_move_of_a_film_atom_Å": 0.21, "it_and_its_neighbours_Å": "Pd 0.00 0.00 -3.39; Cu 0.00 0.00 -5.93; Al 0.78 -2.15 -2.22; Al -2.15 -0.78 -2.22; Al -0.78 2.15 -2.22; Al 2.15 0.78 -2.22; Al 2.14 -0.77 -4.68; Al 0.77 2.14 -4.68; Al -0.77 -2.14 -4.68; Al -2.14 0.77 -4.68; Cu 0.00 0.00 -0.77"}}], "run_times": ["rev-vdW-DF2 single points on a crystal at several volumes in VASP, 3 runs (1 to 6 atoms): 374 to 532 s each on 16 vCPUs (AMD EPYC).", "RPBE single points on a crystal at several volumes in VASP, 3 runs (1 to 6 atoms): 24 to 125 s each on 16 vCPUs (AMD EPYC).", "BEEF-vdW single points on a crystal at several volumes in VASP, 3 runs (1 to 6 atoms): 225 to 625 s each on 16 vCPUs (AMD EPYC, Intel Xeon).", "r²SCAN+rVV10 single points on a crystal at several volumes in VASP, 3 runs (1 to 6 atoms): 81 to 693 s each on 16 vCPUs (AMD EPYC).", "a search with the learned potential PET-MAD, 3 runs (68 atoms): 46 to 65 s each on 16 vCPUs (AMD EPYC, Intel Xeon).", "rev-vdW-DF2 relaxation of a slab in VASP, with the learned potential PET-MAD choosing the steps, 4 runs (68 atoms): 655 to 927 s each on 16 vCPUs (AMD EPYC, Intel Xeon).", "rev-vdW-DF2 single point on a slab in VASP, with Bader's charges by critic2, 3 runs (68 atoms): 421 to 584 s each on 16 vCPUs (AMD EPYC).", "RPBE, BEEF-vdW and r²SCAN+rVV10 single points on a slab in VASP, 3 runs (68 atoms): 2,204 to 3,840 s each on 16 vCPUs (AMD EPYC).", "rev-vdW-DF2 test for spin in VASP, 3 runs (68 atoms): 2,000 to 22,385 s each on 16 vCPUs (AMD EPYC)."]}